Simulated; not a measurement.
{"material": "amorphous SiO₂/largely crystalline HfO₂ with an oxide layer of 75% Ta and 25% Sn", "family": "dipole layers between amorphous silica and largely crystalline hafnia", "design": {"dopant": "Ta", "codopant": "Sn", "share": 25}, "added_cations_1e14_per_cm2": {"Sn": 1.81, "Ta": 5.44}, "method": "Learned potentials made this structure. NEP89 quenched the two films, and PET-MAD relaxed them, and then, with every mass set to 25 u, melted the middle of the stack at 5000 K, held it at 3200 K for 4.5 ps, cooled it to 1400 K in 9 ps and then to 100 K, and relaxed it. r²SCAN at 500 eV (PAW, Γ point, dipole correction) then relaxed it for up to 12 steps, towards 0.12 eV/Å. Atoms tagged 0 stayed where the potentials put them, and those tagged 2 moved as one body. The undoped stacks' and crystalline oxides' values were calculated beforehand in the DFT code, with the same PAW files. A threshold shift is the vacuum step of a blank, which is the same stack with a layer of HfO₂, less this stack's.", "check_against_measurements": "This method missed its check: for six elements, differences between mean shifts were 0.32 V off, where 0.25 was allowed and predicting no change gives 0.44. That supports a large change's direction, and not its size. The other quantities are unchecked. No measured shift was compared for Sn.", "limits": "There is no silicon channel, gate metal or fixed charge, and the layer was put at the interface by hand. The potentials have no explicit long-range electrostatics. PET-MAD's energies favour large dipoles more than r²SCAN's do, so it probably exaggerates differences between layers. The slab's free faces can set its gap. The melt's height is fixed by an assumed volume for each oxide, which the added thickness mostly repeats.", "note": "This is one small glass. Its step scatters from glass to glass by 0.6 to 1.2 V, depending on the layer, so only the mean of many is a prediction. A state's shares are as the DFT code divides it among the atoms, and another division would give other shares.", "zero_of_the_shifts": "The blank only adds HfO₂ to HfO₂, which should shift nothing, yet its vacuum step lies 0.26 ± 0.05 V from that of the stack with no layer, for an unknown cause. So the zero of these shifts is unsure by about that much, and those from the blank were mostly more negative than the measured ones. This layer's mean shift is negative from the blank and positive from the stack with no layer, so the calculation doesn't show which way it moves a threshold.", "threshold_shift_of_all_cells_V": {"mean": -0.155, "standard_error": 0.073, "cells": 118, "mean_from_the_stack_with_no_layer": 0.145}, "left_out_of_the_mean_because": "the gap was under 0.2 eV", "r2SCAN": {"vacuum_step_hafnia_less_silica_eV": -0.286, "slab_gap_eV": 0.009, "highest_filled_state_shares": {"Si": 0.04, "O": 0.94, "Hf": 0.0, "Ta": 0.0, "Sn": 0.02}, "lowest_empty_state_shares": {"Si": 0.01, "O": 0.95, "Hf": 0.02, "Ta": 0.01, "Sn": 0.01}, "threshold_shift_V": -0.335, "largest_force_left_eV_per_angstrom": 0.078, "dopants": {"Sn": {"effective_coordination_number": 3.55, "oxygen_bond_angstrom": 2.042, "share_of_its_oxygens_on_Si": 0.43, "share_of_its_oxygens_on_Hf": 0.57}, "Ta": {"effective_coordination_number": 5.13, "oxygen_bond_angstrom": 1.942, "share_of_its_oxygens_on_Si": 0.23, "share_of_its_oxygens_on_Hf": 0.58}}, "Si_O_Si_bridges": 42, "oxygens_on_one_Si": 12, "O_O_bonds": 0}, "structure_from_the_learned_potentials": {"cell_angstrom": [10.5, 10.5, 30.0], "elements": "Si O O Si Si O O O O Si O O O Si O Si O Si O O O O Si O Si Si Si Si O O Si O O O Si Si Si Si O O O O Si O O O Si O O O O O O O O Si O O O O O O O O O Si O Si O Si O Si O O O Hf O O Hf O Hf Hf Hf O O Hf Hf O Hf O O O Hf O Hf O O O O O Hf Hf O O Hf O Hf O O O O O O Hf Hf O O Hf O O O O O Hf O Hf O O O Hf O Hf O O O Hf Hf O O Hf O O O O O O O O O Ta O O O Ta Sn O O Ta O O O O O Ta O O O Sn Ta Ta O", "tags": "011110101110101011011100011100110011010010000101001111111101111000100001212211212121211222211211112122212211112111122122121122222212211212112121111111111111111111111111111", "positions_angstrom": [[6.169, 8.598, 8.6], [9.2, 1.429, 12.567], [9.682, 2.859, 10.225], [8.323, 9.598, 10.161], [5.963, 6.333, 13.342], [3.147, 6.063, 6.841], [6.985, 5.203, 12.75], [7.966, 6.501, 6.098], [5.079, 8.169, 9.744], [6.038, 9.132, 12.355], [4.47, 3.911, 15.229], [3.481, 0.656, 8.261], [9.229, 6.556, 13.328], [1.668, 5.991, 7.531], [4.519, 9.439, 11.887], [1.436, 3.488, 6.232], [2.598, 9.49, 9.949], [9.882, 2.712, 11.866], [7.749, 8.847, 8.791], [5.586, 4.876, 17.501], [5.018, 1.303, 10.254], [3.057, 7.272, 11.223], [9.06, 3.06, 6.578], [9.16, 4.525, 7.222], [2.323, 1.757, 8.448], [2.241, 3.653, 12.261], [8.552, 5.466, 12.404], [1.914, 6.317, 10.602], [2.502, 4.258, 5.219], [5.231, 5.897, 5.441], [9.504, 6.952, 10.054], [9.292, 4.065, 12.478], [0.892, 1.212, 8.97], [1.892, 6.64, 9.011], [3.735, 8.694, 10.661], [9.106, 0.595, 13.986], [6.396, 6.218, 6.585], [3.613, 5.002, 14.423], [6.425, 4.864, 7.522], [9.197, 1.808, 7.611], [6.148, 9.498, 13.917], [5.918, 7.503, 7.44], [6.14, 3.351, 6.945], [2.119, 2.193, 6.896], [5.834, 2.175, 8.015], [3.014, 2.846, 9.441], [3.899, 4.96, 5.868], [4.522, 5.623, 13.212], [10.445, 3.09, 5.637], [4.702, 3.563, 6.196], [2.321, 4.314, 13.729], [3.553, 2.738, 12.008], [2.233, 4.833, 11.132], [0.428, 6.153, 19.088], [8.409, 5.974, 10.811], [4.242, 2.709, 10.552], [5.306, 3.884, 10.399], [8.993, 0.483, 9.751], [7.493, 2.953, 6.062], [8.441, 7.624, 16.171], [0.326, 6.468, 10.854], [9.416, 8.479, 10.561], [0.964, 2.689, 12.146], [9.209, 6.753, 8.429], [0.376, 6.528, 6.61], [5.028, 0.92, 8.679], [7.161, 9.736, 11.3], [9.854, 1.72, 9.093], [5.696, 10.062, 8.179], [9.309, 6.097, 6.98], [1.32, 4.409, 7.592], [5.77, 3.921, 16.193], [7.344, 10.159, 22.964], [1.008, 8.69, 14.912], [2.091, 2.424, 24.729], [5.595, 3.795, 23.254], [3.801, 6.04, 19.323], [9.091, 8.817, 21.124], [3.846, 6.379, 24.357], [6.085, 10.175, 16.908], [2.094, 3.794, 23.256], [5.629, 10.101, 19.26], [9.094, 9.045, 23.256], [5.624, 0.992, 20.788], [5.597, 5.233, 24.78], [7.319, 2.184, 20.639], [0.36, 7.581, 20.613], [7.343, 7.633, 22.772], [0.346, 6.38, 24.357], [0.341, 7.632, 22.772], [9.094, 7.675, 24.73], [5.621, 8.844, 21.098], [2.262, 9.965, 18.944], [5.596, 10.484, 24.779], [9.669, 7.88, 14.712], [3.942, 0.789, 18.937], [9.093, 6.344, 20.903], [0.406, 3.772, 19.168], [2.091, 7.674, 24.732], [9.026, 1.009, 20.874], [2.093, 9.044, 23.258], [7.346, 6.38, 24.356], [3.839, 7.632, 22.773], [7.291, 0.987, 18.851], [0.344, 1.131, 24.354], [0.344, 10.158, 22.966], [0.296, 2.2, 20.564], [3.765, 3.61, 19.337], [10.372, 1.274, 18.825], [2.05, 6.266, 21.01], [0.34, 2.382, 22.77], [2.201, 5.0, 17.675], [7.392, 8.937, 19.186], [9.061, 4.898, 19.534], [7.363, 7.527, 20.639], [9.094, 10.483, 24.78], [3.838, 2.382, 22.77], [5.541, 4.84, 19.543], [0.346, 4.909, 22.967], [2.095, 10.482, 24.78], [2.03, 3.534, 21.117], [5.592, 2.425, 24.725], [7.343, 3.703, 19.34], [3.888, 7.522, 20.676], [2.097, 5.232, 24.781], [3.845, 1.131, 24.355], [9.092, 2.425, 24.726], [3.845, 4.908, 22.966], [5.592, 7.675, 24.728], [9.095, 3.796, 23.254], [9.103, 5.134, 17.459], [7.345, 1.132, 24.353], [3.844, 10.158, 22.966], [9.142, 3.541, 21.132], [1.974, 0.996, 20.501], [5.594, 9.046, 23.255], [3.79, 2.041, 20.567], [7.34, 2.384, 22.769], [5.572, 3.498, 21.154], [9.069, 10.169, 19.301], [9.096, 5.234, 24.78], [5.824, 7.573, 17.122], [7.345, 4.911, 22.964], [2.156, 8.775, 21.043], [6.17, 7.024, 14.751], [3.182, 6.203, 15.378], [10.381, 0.978, 14.927], [0.303, 9.128, 19.276], [4.01, 8.829, 19.129], [0.091, 1.356, 16.79], [9.072, 9.507, 13.756], [5.672, 6.324, 20.94], [0.683, 3.192, 16.338], [0.467, 4.909, 17.019], [6.027, 5.718, 10.189], [1.655, 0.411, 17.237], [7.073, 4.668, 15.561], [7.494, 1.225, 16.731], [0.559, 6.346, 15.802], [6.17, 7.485, 12.195], [6.004, 2.4, 16.647], [8.839, 2.441, 16.999], [7.79, 1.031, 14.849], [2.222, 7.76, 15.942], [2.062, 8.196, 17.677], [3.79, 8.845, 15.526], [7.35, 6.186, 19.014], [7.286, 6.183, 16.905], [2.178, 4.928, 19.62], [5.625, 8.755, 15.698], [9.096, 10.433, 17.14]]}, "structure_after_r2SCAN": {"cell_angstrom": [10.5, 10.5, 30.0], "elements": "Si O O Si Si O O O O Si O O O Si O Si O Si O O O O Si O Si Si Si Si O O Si O O O Si Si Si Si O O O O Si O O O Si O O O O O O O O Si O O O O O O O O O Si O Si O Si O Si O O O Hf O O Hf O Hf Hf Hf O O Hf Hf O Hf O O O Hf O Hf O O O O O Hf Hf O O Hf O Hf O O O O O O Hf Hf O O Hf O O O O O Hf O Hf O O O Hf O Hf O O O Hf Hf O O Hf O O O O O O O O O Ta O O O Ta Sn O O Ta O O O O O Ta O O O Sn Ta Ta O", "tags": "011110101110101011011100011100110011010010000101001111111101111000100001212211212121211222211211112122212211112111122122121122222212211212112121111111111111111111111111111", "positions_angstrom": [[6.169, 8.598, 8.6], [9.307, 1.506, 12.538], [9.686, 2.888, 10.201], [8.346, 9.602, 10.144], [6.013, 6.479, 13.323], [3.147, 6.063, 6.841], [7.005, 5.295, 12.777], [7.966, 6.501, 6.098], [5.081, 8.185, 9.755], [6.127, 9.237, 12.352], [4.634, 4.191, 15.182], [3.481, 0.656, 8.261], [9.277, 6.646, 13.309], [1.668, 5.991, 7.531], [4.582, 9.483, 11.915], [1.436, 3.488, 6.232], [2.708, 9.613, 9.927], [9.939, 2.806, 11.836], [7.749, 8.847, 8.791], [5.734, 5.104, 17.482], [5.004, 1.268, 10.259], [2.945, 7.456, 11.235], [9.06, 3.06, 6.578], [9.16, 4.525, 7.222], [2.323, 1.757, 8.448], [2.33, 3.757, 12.265], [8.58, 5.53, 12.428], [1.918, 6.378, 10.602], [2.502, 4.258, 5.219], [5.231, 5.897, 5.441], [9.504, 6.939, 10.049], [9.301, 4.119, 12.491], [0.892, 1.212, 8.97], [1.892, 6.64, 9.011], [3.803, 8.761, 10.689], [9.243, 0.724, 13.979], [6.396, 6.218, 6.585], [3.696, 5.209, 14.37], [6.425, 4.864, 7.522], [9.197, 1.808, 7.611], [6.295, 9.652, 13.89], [5.918, 7.503, 7.44], [6.14, 3.351, 6.945], [2.119, 2.193, 6.896], [5.834, 2.175, 8.015], [3.039, 2.84, 9.438], [3.899, 4.96, 5.868], [4.556, 5.811, 13.106], [10.445, 3.09, 5.637], [4.702, 3.563, 6.196], [2.427, 4.425, 13.727], [3.606, 2.794, 12.01], [2.383, 4.941, 11.138], [0.561, 6.467, 19.072], [8.411, 5.967, 10.811], [4.269, 2.7, 10.548], [5.394, 3.816, 10.359], [9.031, 0.471, 9.734], [7.493, 2.953, 6.062], [8.494, 7.885, 16.058], [0.326, 6.441, 10.848], [9.414, 8.465, 10.563], [1.021, 2.854, 12.095], [9.209, 6.753, 8.429], [0.376, 6.528, 6.61], [5.028, 0.92, 8.679], [7.19, 9.842, 11.259], [9.854, 1.72, 9.093], [5.696, 10.062, 8.179], [9.309, 6.097, 6.98], [1.32, 4.409, 7.592], [5.922, 4.17, 16.162], [7.494, 10.5, 22.956], [1.135, 8.904, 14.857], [2.241, 2.764, 24.721], [5.745, 4.136, 23.246], [3.958, 6.354, 19.305], [9.242, 9.164, 21.102], [3.996, 6.719, 24.349], [6.224, 10.392, 16.901], [2.244, 4.134, 23.248], [5.763, 10.411, 19.293], [9.244, 9.386, 23.249], [5.773, 1.319, 20.802], [5.747, 5.574, 24.772], [7.458, 2.511, 20.645], [0.504, 7.901, 20.612], [7.493, 7.974, 22.764], [0.496, 6.721, 24.349], [0.492, 7.973, 22.764], [9.244, 8.015, 24.722], [5.76, 9.17, 21.085], [2.43, 10.247, 18.97], [5.746, 10.824, 24.771], [9.811, 8.0, 14.656], [4.085, 1.092, 18.96], [9.238, 6.69, 20.904], [0.532, 4.093, 19.125], [2.241, 8.014, 24.724], [9.186, 1.346, 20.85], [2.244, 9.385, 23.25], [7.496, 6.721, 24.348], [3.989, 7.973, 22.765], [7.425, 1.287, 18.833], [0.494, 1.471, 24.346], [0.494, 10.498, 22.958], [0.456, 2.544, 20.58], [3.905, 3.921, 19.325], [10.497, 1.62, 18.789], [2.193, 6.598, 20.979], [0.49, 2.722, 22.762], [2.346, 5.319, 17.65], [7.531, 9.247, 19.187], [9.192, 5.228, 19.555], [7.494, 7.845, 20.643], [9.244, 10.824, 24.772], [3.988, 2.722, 22.763], [5.683, 5.149, 19.536], [0.496, 5.25, 22.959], [2.245, 10.823, 24.773], [2.16, 3.874, 21.095], [5.742, 2.766, 24.717], [7.494, 4.012, 19.34], [4.038, 7.83, 20.672], [2.247, 5.573, 24.774], [3.995, 1.472, 24.347], [9.242, 2.766, 24.718], [3.995, 5.249, 22.958], [5.742, 8.015, 24.72], [9.245, 4.136, 23.246], [9.221, 5.406, 17.467], [7.495, 1.472, 24.345], [3.994, 10.498, 22.959], [9.298, 3.877, 21.121], [2.105, 1.337, 20.484], [5.744, 9.386, 23.248], [3.94, 2.368, 20.574], [7.49, 2.725, 22.762], [5.711, 3.822, 21.133], [9.195, 10.472, 19.314], [9.246, 5.574, 24.772], [5.972, 7.78, 17.114], [7.495, 5.251, 22.956], [2.311, 9.112, 21.0], [6.151, 7.17, 14.735], [3.232, 6.436, 15.268], [10.512, 1.18, 14.902], [0.448, 9.451, 19.265], [4.172, 9.116, 19.111], [0.206, 1.648, 16.743], [9.222, 9.642, 13.732], [5.818, 6.641, 20.93], [0.804, 3.47, 16.314], [0.594, 5.171, 17.055], [6.041, 5.668, 10.259], [1.759, 0.735, 17.291], [7.246, 4.901, 15.553], [7.592, 1.41, 16.718], [0.641, 6.602, 15.817], [6.316, 7.607, 12.186], [6.154, 2.637, 16.574], [8.954, 2.678, 16.96], [7.93, 1.168, 14.848], [2.347, 8.018, 15.911], [2.184, 8.517, 17.634], [3.945, 9.071, 15.524], [7.491, 6.492, 19.014], [7.442, 6.415, 16.91], [2.347, 5.252, 19.602], [5.778, 8.95, 15.686], [9.235, 10.699, 17.145]]}, "run_times": ["melt and quench of 2 cells with the learned potential PET-MAD, 64 runs (171 atoms): 2,475 to 5,397 s each on 4 vCPUs (AMD EPYC, Intel Xeon).", "r²SCAN relaxation, 128 runs (171 atoms): 139 to 2,448 s each on 16 vCPUs (AMD EPYC, Intel Xeon).", "HSE06 single point, 4 runs (171 atoms): 484 to 1,053 s each on 16 vCPUs (AMD EPYC, Intel Xeon)."]}